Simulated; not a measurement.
{"formula": "Ba3Al2MoO8", "space_group": "P-3m1", "property": "band gap", "method": {"name": "HSE06, without phonons or spin–orbit coupling", "program": "dft", "known_error": "In our one test on a magnet of a 4d or 5d metal HSE06's gap was about 2 eV wider than the measured one, and in 44 magnetic insulators of 3d metals it missed by 0.7 eV on average."}, "notes": ["Whether the gap is direct is judged in the zone of the magnetic cell, which is twice as large as the crystal's primitive cell and folds its bands.", "An atomic sphere holds only a third to three quarters of a 4d or 5d ion's spin.", "The remaining notes are on the crystal's structure and ground state.", "The gap in r²SCAN+U may be too narrow, but a U on Mo or W can also open a gap in a crystal that is really a metal.", "r²SCAN+U can choose the wrong magnetic order, or give one to a crystal that really has none."], "caution": "Some of these results are doubtful; see the notes after them.", "values": {"band_gap_eV": 1.69, "gap_type": "indirect", "least_direct_gap_eV": 1.82, "sizes_of_the_largest_moments_within_atomic_spheres_μB": {"Mo": 1.11}}, "structure": {"cell": {"a": 5.675, "c": 7.39}, "sites": [["Ba", "1a", 0, 0, 0], ["Ba", "2d", "1/3", "2/3", 0.323], ["Al", "2d", "1/3", "2/3", 0.7649], ["Mo", "1b", 0, 0, 0.5], ["O", "2d", "1/3", "2/3", 0.9946], ["O", "6i", 0.1665, 0.8335, 0.668]], "relaxed_in": "r²SCAN+U (U = 2.7 eV on Mo)", "starting_structure": "a calculated one from the Alexandria database"}, "ground_state": {"method": "r²SCAN+U", "program": "dft", "energy_above_hull_meV_per_atom": 81, "band_gap_eV": 1.38, "magnetic_order": "antiferromagnetic"}, "notes_on_the_results": {"notes": ["HSE06 can hold up moments and open a false gap in a compound of a 4d or 5d metal that is really a metal, as many ruthenates and molybdates are."]}, "run_times": {"this_property": ["HSE06 single point with band energies (28 atoms, 30 k-points, bands at 7 k-points, spin-polarised): 2.5 min on 16 vCPUs (AMD EPYC).", "HSE06 single point with band energies (28 atoms, 30 k-points, bands at 7 k-points, spin-polarised): 66 s on 32 vCPUs (AMD EPYC).", "PBEsol+U single point, 2 runs (28 atoms, 9 k-points, spin-polarised): 10 to 12 s each on 4 vCPUs (AMD EPYC).", "PBEsol+U search for the lowest filling of the orbitals (28 atoms, 9 k-points, spin-polarised, light settings): 70 s on 4 vCPUs (AMD EPYC).", "Together these used 81 vCPU-minutes."]}}